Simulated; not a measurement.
{"formula": "AsPO5", "space_group": "P2_12_12_1", "property": "spin–orbit splittings at the band edges", "method": {"name": "r²SCAN with spin–orbit coupling", "program": "dft", "known_error": "In our tests on 11 semiconductors with no atom heavier than tellurium, r²SCAN's split-off energies were typically 5% under the measured ones (in Carrier and Wei, arXiv:cond-mat/0403409), while its gaps are usually too narrow, and its spin splittings have had only one test against measurement (Sakano et al., arXiv:1205.3005)."}, "notes": ["The bands, and so the gap, were made self-consistent with spin–orbit coupling, with no atom moved.", "Coordinates of k are in the reciprocal axes of the conventional cell.", "The remaining notes are on the crystal's structure and ground state.", "The gap in r²SCAN is typically 20 to 30% too narrow, by our tests."], "values": {"r²SCAN_gap_without_the_coupling_eV": 3.26, "r²SCAN_gap_with_the_coupling_eV": 3.26, "valence_top_at": "near k = (0, 0.44, 0)", "conduction_bottom_at": "Γ", "valence_spin_splitting_meV": 0, "conduction_spin_splitting_meV": 0, "conduction_spin_splitting_coefficient_α_eV_Å": "under 0.05"}, "structure": {"cell": {"a": 4.548, "b": 8.183, "c": 8.471}, "sites": [["As", "4a", 0.1231, 0.1499, 0.4019], ["P", "4a", 0.1123, 0.5343, 0.7826], ["O", "4a", 0.0433, 0.5038, 0.9594], ["O", "4a", 0.0885, 0.8199, 0.0396], ["O", "4a", 0.1566, 0.596, 0.2464], ["O", "4a", 0.1631, 0.0208, 0.8221], ["O", "4a", 0.2132, 0.7121, 0.7521]], "relaxed_in": "r²SCAN", "starting_structure": "a measured one from the Crystallography Open Database"}, "ground_state": {"method": "r²SCAN", "program": "dft", "energy_above_hull_meV_per_atom": 0, "magnetic_order": "none"}, "notes_on_the_results": {"notes": ["Without the coupling, neither edge is a threefold level that lies clear of the other bands, so no split-off energy is given.", "Spins at the valence edge: the band's two branches lie within 1 meV of each other. The edge lies 0.048 Å⁻¹ from the zone-boundary point k = (0, 0.5, 0), where time reversal makes them meet, and 1.2 meV higher than the band there. That is more than the splitting, so the edge has been moved by something else, and no Rashba coefficient describes it.", "Spins at the conduction edge: the band's two branches lie within 1 meV of each other. Near Γ they have no splitting that is linear in k, or one with a coefficient under 0.05 eV Å.", "The remaining notes are on the crystal's structure and ground state.", "An estimate puts this formula's other structure higher. It rests on a stored DFT result in the DFT code's r²SCAN+rVV10, shifted by a fit to the scale of the DFT code's r²SCAN. Only the shift depends on a structure that a learned potential relaxed."]}, "run_times": {"this_property": ["r²SCAN+SOC single point with band energies (28 atoms, 45 k-points, with a search for the band edges): 8.2 min on 16 vCPUs (AMD EPYC)."]}}